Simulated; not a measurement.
{"formula": "Li(NH3)BH4", "space_group": "Pnma", "property": "point defect", "of": {"defect": "Li vacancy"}, "method": {"name": "r²SCAN+rVV10 supercell at one k-point, searched from several starting structures in PBEsol, corrected for its size, and set against HSE06's band edges", "program": "VASP 6.6.1, with our DFT code for the band edges and the permittivity, and pydefect 0.10.1 for the correction", "known_error": "This sort of defect wasn't checked systematically, but donors' levels deeper than 0.1 eV were 0.4 eV from measured ones on average, and anion vacancies' 0.6 eV; formation energies were 0.5 eV off for Schottky and Frenkel pairs, nearly all in halides, and a like calculation of neutral oxygen vacancies was 0.8 eV off."}, "notes": ["Charges from +3 to −1 were calculated, in a supercell of 160 atoms whose images lie 10.5 Å apart. There, at one mean-value k-point, away from Γ, VASP relaxed 16 defect structures with PBEsol, and then, with r²SCAN+rVV10, the best at each charge that the defect held. A relaxation stops, often at its first step in the second functional, once it is predicted to gain under 4 meV more in the first or 8 meV in the second, and that gain is counted. One that runs out of steps may have up to 50 meV left. The size correction (after Kumagai and Oba) uses a static permittivity of 3.2 to 8.5 by axis.", "Only the nearest neighbours are listed, so longer bonds may be left out.", "The remaining notes are on the crystal's structure and ground state.", "The gap in r²SCAN+rVV10 is typically 20 to 30% too narrow, by our tests."], "caution": "Some of these results are doubtful; see the notes after them.", "values": {"stable_charges": null, "transition_levels": null, "formation_energy_with_fermi_level_at_valence_band_top_eV": null, "formation_energy_with_fermi_level_in_mid_gap_eV": null}, "structure": {"cell": {"a": 5.673, "b": 4.392, "c": 14.001}, "sites": [["Li", "4c", 0.1235, 0.25, 0.0737], ["B", "4c", 0.0785, 0.25, 0.8998], ["N", "4c", 0.4235, 0.25, 0.15], ["H", "4c", 0.2629, 0.25, 0.9454], ["H", "4c", 0.3876, 0.25, 0.2212], ["H", "4c", 0.408, 0.25, 0.5459], ["H", "8d", 0.0291, 0.0666, 0.3616], ["H", "8d", 0.0714, 0.0261, 0.8487]], "relaxed_in": "r²SCAN+rVV10", "starting_structure": "a calculated one from the Materials Project"}, "ground_state": {"method": "r²SCAN+rVV10", "program": "our DFT code", "energy_above_hull_meV_per_atom": 0, "magnetic_order": "none"}, "notes_on_the_results": {"notes": ["The band edges are HSE06's, by our DFT code, 7.4 eV apart. Aligned by the mean electrostatic potential, HSE06's valence-band top lies 0.70 eV below r²SCAN+rVV10's, and its conduction-band bottom 0.40 eV above r²SCAN+rVV10's, whose gap is 6.28 eV with the supercell's settings. Unless it is said below, a deep level stays put while those edges move, so its depth changes by that edge's shift.", "The defect's levels aren't settled, since at a charge of +3 the whole cell rearranged.", "The study goes on without counting those runs of the defect, so none of the numbers below is settled. That leaves no calculated state at a charge of +3, though one there may be stable. It may lie far lower, so any formation energy below may be far too high, and any charge beyond those that were calculated is a guess. As the Fermi level rises through the gap, the defect's charge goes from +1 to −1. (+1/−1) lies 4.00 eV above the valence-band top and 3.38 eV below the conduction-band bottom. It takes more than one electron at once (negative U), and there the charge 0 lies 0.94 eV higher.", "At a charge of +1, one H atom nearby moves 2.9 Å, into the empty site, and then has 1 N at 1.04 Å, while 2 other H atoms move 1.5 to 1.6 Å towards the site. At a charge of −1, one H atom nearby moves 1.9 Å towards the site, and then has 1 N at 1.02 Å, while one other H atom moves 1.1 Å towards the site.", "Formation energy, not settled: 1.72 eV with the Fermi level in mid-gap (−1.97 eV at the valence-band top and −1.34 eV at the conduction-band bottom), with a chemical potential, counted from the element at 0 K, of −0.93 eV for Li, in equilibrium with solid BN from the Materials Project and solid LiH from the Materials Project. By these energies the crystal can't form from H₂ and N₂ at 1000 K and 1 bar (−0.71 eV for H and −1.03 eV for N), so the growth that needs the least of those gases is taken, whether or not it is the best. Where the energy is below zero, the defect would form until it had moved the Fermi level.", "At a charge of +3 and −1 at least one starting structure didn't settle, or rearranged the whole cell, and is left out.", "These further numbers aren't settled. A state at a charge of +3 isn't counted, since the whole cell rearranged. If it is counted, then by r²SCAN+rVV10's own states, at +3, +1, 0 and −1, (+3/+1) lies 1.92 eV above the valence-band top."]}, "run_times": {"this_property": ["Our DFT code, r²SCAN single point (40 atoms, 24 k-points): 7 s on 4 vCPUs (Intel Xeon 6975P-C).", "Our DFT code, r²SCAN single point (40 atoms, 112 k-points): 5 s on 16 vCPUs (AMD EPYC).", "Our DFT code, r²SCAN single point with band energies, 3 runs (40 atoms): from 12 s (64 k-points, bands at 4 k-points) to 17 s (24 k-points, bands at 78 k-points) on 4 vCPUs, summing to 42 s.", "Our DFT code, HSE06 single point (40 atoms, 18 k-points): 31 s on 16 vCPUs (AMD EPYC).", "Our DFT code, r²SCAN DFPT Γ-point phonons, permittivity and Born charges with their ground state (40 atoms, 24 k-points, further k-points of its own for the field's response): 2.1 min on 4 vCPUs (Intel Xeon Platinum 8488C).", "pydefect, finite-size charge corrections, 18 runs: 3 to 4 s each on 4 vCPUs (AMD EPYC), summing to 64 s.", "Its runs, timed or not, include those on the perfect crystal, and any on an element, but not those behind its hull of competing phases."]}}